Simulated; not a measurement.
{"formula": "Li8NbO6", "space_group": "P-1", "property": "lattice thermal conductivity", "of": {"temperature_K": 300}, "method": {"name": "the phonons' Boltzmann equation with three-phonon, four-phonon and isotope scattering but none by spins, and wave-like tunnelling between branches, on forces from r²SCAN", "program": "The DFT code, phono3py 4.13 and FourPhonon 1.3, with our own scripts for the force constants", "known_error": "In our test of r²SCAN near 300 K on 7 crystals with such strongly damped phonons, it was typically a factor of 1.4 from the measured value, and mostly too low. None of those was a metal or a magnet, or held hydrogen."}, "notes": ["Those differ slightly, which adds to the error of any difference between the runs, and can by itself fail a check.", "The crystal is taken as perfectly ordered, and any mixing of its elements on one kind of site, as in a solid solution, would usually lower the conductivity, and greatly if their masses differ widely.", "The conductivity is a mean over directions, for the perfect lattice as it is at 0 K, whether or not that survives to this temperature.", "The force constants were fitted to the forces in 70 randomly displaced supercells, with Born charges found by perturbation theory with PBEsol+U, on the crystal as relaxed in that, with a U of 3.5 eV on Nb.", "The forces are those of the antiferromagnetic state that was calculated, at 0 K. Heat that the spins carry is left out, and so is their scattering of phonons. That scattering would lower the lattice's part, above all where the spins are disordered. In our test at 300 K, MnF₂, MnO and MnTe, and NiO and Fe₂O₃ with a U, came out at 0.7 to 1.4 times their measured conductivities, but Cr₂O₃ at 3.4 times.", "The strongest bonds set the cubic forces' share, which says little of a loosely held atom.", "The carriers' medians are weighted by the heat that each mode carries, and that of the free path needn't be the product of the other two. These medians follow whichever modes still carry the heat, so more scattering can raise them.", "Branches are counted from the lowest at each wavevector.", "The phonons' mesh has 567 wavevectors, and a listed mode's share of the heat is that of all its equivalent wavevectors together. The modes nearest Γ also stand for the longer waves that the mesh misses, so their shares, and those of the lowest frequencies, depend on the mesh.", "Tunnelling between branches is in the conductivity, and is left out of the shares of the heat and of the medians.", "The grains' walls are taken to scatter every phonon. The values by axis within one grain have the bulk crystal's tunnelling.", "An element's sites are numbered in the order in which the structure lists them.", "The heat capacity and the diffusivity too are the vibrations' alone.", "Wavevectors q are in the reciprocal axes of the conventional cell.", "The remaining notes are on the crystal's structure and ground state.", "r²SCAN can choose the wrong magnetic order, or give one to a crystal that really has none."], "caution": "Some of these results are doubtful; see the notes after them.", "values": {"conductivity_W_per_m_K": 4.2, "conductivity_by_axis_W_per_m_K": {"a": 4.0, "b": 4.0, "c": 4.3}, "principal_conductivities_W_per_m_K": [3.7, 4.2, 4.5], "isotopically_pure_conductivity_W_per_m_K": 4.2, "conductivity_in_100_nm_grains_W_per_m_K": 3.4, "conductivity_by_axis_within_one_100_nm_grain_W_per_m_K": {"a": 3.3, "b": 3.3, "c": 3.6}, "frequency_below_which_heat_is_carried_in_100_nm_grains_cm-1": {"50%": 99, "90%": 335}, "percent_of_heat_by_the_lowest_three_branches_in_100_nm_grains": 79, "lattice_thermal_diffusivity_mm2_per_s": 1.2, "isochoric_heat_capacity_MJ_per_m3_K": 3.46, "heat_carriers": {"median_free_path_nm": 19, "median_speed_km_per_s": 4.6, "median_lifetime_ps": 3.6, "percent_of_heat_capacity_that_carries_half_the_heat": 0.49}, "frequency_below_which_heat_is_carried_cm-1": {"50%": 85, "90%": 288}, "percent_of_heat_by_frequency_cm-1": {"0 to 50": 18, "50 to 100": 41, "100 to 150": 23, "150 to 200": 3, "200 to 250": 2, "250 to 300": 3, "300 to 350": 2, "350 to 400": 2, "over 400": 5}, "percent_of_heat_by_branch": {"1": 23, "2": 31, "3": 29, "4": 1, "5": 1, "6": 1, "7 to 45": 14}, "modes_that_carry_the_most_heat": [{"branch": 3, "at": "q = (0, 1/9, 0)", "equivalent_wavevectors": 2, "frequency_cm-1": 63, "speed_km_per_s": 7.8, "lifetime_ps": 11, "percent_of_heat": 3.7}, {"branch": 3, "at": "q = (1/9, 0, 0)", "equivalent_wavevectors": 2, "frequency_cm-1": 71, "speed_km_per_s": 7.4, "lifetime_ps": 9.2, "percent_of_heat": 2.9}, {"branch": 3, "at": "q = (1/9, 0, −1/7)", "equivalent_wavevectors": 2, "frequency_cm-1": 76, "speed_km_per_s": 8.0, "lifetime_ps": 6.9, "percent_of_heat": 2.9}, {"branch": 2, "at": "q = (1/9, −1/9, 0)", "equivalent_wavevectors": 2, "frequency_cm-1": 39, "speed_km_per_s": 5.0, "lifetime_ps": 16, "percent_of_heat": 2.4}, {"branch": 3, "at": "q = (0, 0, 1/7)", "equivalent_wavevectors": 2, "frequency_cm-1": 74, "speed_km_per_s": 7.7, "lifetime_ps": 6.2, "percent_of_heat": 2.3}, {"branch": 2, "at": "q = (0, 1/9, 0)", "equivalent_wavevectors": 2, "frequency_cm-1": 39, "speed_km_per_s": 5.3, "lifetime_ps": 13, "percent_of_heat": 2.2}, {"branch": 1, "at": "q = (0, 1/9, 0)", "equivalent_wavevectors": 2, "frequency_cm-1": 36, "speed_km_per_s": 4.6, "lifetime_ps": 15, "percent_of_heat": 1.9}, {"branch": 3, "at": "q = (0, 1/9, −1/7)", "equivalent_wavevectors": 2, "frequency_cm-1": 85, "speed_km_per_s": 8.0, "lifetime_ps": 4.5, "percent_of_heat": 1.7}], "heat_capacity_weighted_anharmonic_linewidth_percent_of_frequency": 4.9, "cubic_forces_at_classical_thermal_displacements_percent_of_harmonic": 19, "four_phonon_percent_of_heat_carrying_phonons_scattering": 12, "tunnelling_percent_of_conductivity": 22}, "structure": {"cell": {"a": 5.332, "b": 5.453, "c": 5.923, "alpha": 91.19, "beta": 115.77, "gamma": 118.99}, "sites": [["Li", "2i", 0.1283, 0.2356, 0.637], ["Li", "2i", 0.263, 0.496, 0.3671], ["Li", "2i", 0.2999, 0.6317, 0.9748], ["Li", "2i", 0.4117, 0.8973, 0.6461], ["Nb", "1a", 0, 0, 0], ["O", "2i", 0.1298, 0.9057, 0.754], ["O", "2i", 0.1564, 0.7628, 0.2437], ["O", "2i", 0.4812, 0.3912, 0.2403]], "relaxed_in": "r²SCAN", "starting_structure": "a calculated one from the Materials Project"}, "ground_state": {"method": "r²SCAN", "program": "dft", "energy_above_hull_meV_per_atom": 57, "magnetic_order": "antiferromagnetic"}, "notes_on_the_results": {"notes": ["The direction of the lowest principal value lies 38° from b.", "The conductivity would be 13% higher without four-phonon scattering, and unchanged in the relaxation-time approximation.", "Our own correction for the longest sound waves, which phono3py's mesh samples poorly, gives 14% of the conductivity.", "Tunnelling isn't calculated again for the mean values without four-phonon scattering, with one isotope of each element and in grains, but is held at 0.90 W/(m K).", "By the fitted force constants, the lowest optical mode at Γ is 184 cm⁻¹, with 52% of its kinetic energy on Li (45% on Li3), 34% on O (22% on O1) and 14% on Nb; and the lowest mode of the waves that double the cell, at q = (1/2, 1/2, 0), is 97 cm⁻¹, with 47% of its kinetic energy on Nb, 28% on O (17% on O1) and 26% on Li (14% on Li3).", "At 300 K its phonons are strongly damped. Heat then also shifts their frequencies, which is left out, and can change the value by a third or more.", "A separate calculation of its harmonic spectrum, by frozen waves, found no imaginary mode at its own wavevectors.", "The remaining notes are on the crystal's structure and ground state.", "Without a U, the gap in r²SCAN of a compound with moments on an open d shell can be several times too narrow."]}, "run_times": {"this_property": ["Drawing of randomly displaced supercells: 5 s on 4 vCPUs (AMD EPYC).", "r²SCAN single point, 72 runs (spin-polarised): from 24 s (90 atoms, 2×2×2 k-mesh) to 2.4 min (150 atoms, 2×2×2 k-mesh) on 16 vCPUs (AMD EPYC), summing to 85 min.", "r²SCAN single point, 2 runs (150 atoms, 2×2×2 k-mesh, spin-polarised): 3.0 to 6.3 min each on 16 vCPUs (AMD EPYC).", "PBEsol+U single point, 3 runs (30 atoms, spin-polarised): from 9 s (48 k-points) to 18 s (168 k-points) on 16 vCPUs (AMD EPYC), summing to 39 s.", "PBEsol+U search for the lowest filling of the orbitals (30 atoms, 12 k-points, spin-polarised, light settings): 35 s on 4 vCPUs (AMD EPYC).", "PBEsol+U relaxation (30 atoms, 48 k-points, spin-polarised, 6 steps): 17 s on 16 vCPUs (AMD EPYC).", "PBEsol+U single point with band energies, 3 runs (30 atoms, 168 k-points, spin-polarised): from 18 s (bands at 30 k-points) to 30 s (bands at 145 k-points) on 16 vCPUs (AMD EPYC), summing to 75 s.", "PBEsol+U DFPT permittivity and Born charges with their ground state (30 atoms, 75 k-points, 144-point k-mesh for the field's response in a reduced basis, spin-polarised): 4.5 min on 16 vCPUs (AMD EPYC).", "phono3py and FourPhonon, phonon Boltzmann transport with three-phonon scattering and randomly sampled four-phonon processes, after a fit of force constants to given forces (15 atoms, 567 three-phonon q-points): 10 min on 16 vCPUs (Intel Xeon).", "Together these used 30 vCPU-hours."]}}